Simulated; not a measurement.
{"material": "amorphous SiO₂/largely crystalline HfO₂ with an oxide layer of Ca", "family": "dipole layers between amorphous silica and largely crystalline hafnia", "design": {"dopant": "Ca", "codopant": null, "share": 50}, "added_cations_1e14_per_cm2": {"Ca": 7.26}, "method": "Learned potentials made this structure. NEP89 quenched the two films, and PET-MAD relaxed them, and then, with every mass set to 25 u, melted the middle of the stack at 5000 K, held it at 3200 K for 4.5 ps, cooled it to 1400 K in 9 ps and then to 100 K, and relaxed it. r²SCAN at 500 eV (PAW, Γ point, dipole correction) then relaxed it for up to 12 steps, towards 0.12 eV/Å. Atoms tagged 0 stayed where the potentials put them, and those tagged 2 moved as one body. The undoped stacks' and crystalline oxides' values were calculated beforehand in the DFT code, with the same PAW files. A threshold shift is the vacuum step of a blank, which is the same stack with a layer of HfO₂, less this stack's.", "check_against_measurements": "This method missed its check: for six elements, differences between mean shifts were 0.32 V off, where 0.25 was allowed and predicting no change gives 0.44. That supports a large change's direction, and not its size. The other quantities are unchecked. No measured shift was compared for Ca.", "limits": "There is no silicon channel, gate metal or fixed charge, and the layer was put at the interface by hand. The potentials have no explicit long-range electrostatics. PET-MAD's energies favour large dipoles more than r²SCAN's do, so it probably exaggerates differences between layers. The slab's free faces can set its gap. The melt's height is fixed by an assumed volume for each oxide, which the added thickness mostly repeats.", "note": "This is one small glass. Its step scatters from glass to glass by 0.6 to 1.2 V, depending on the layer, so only the mean of many is a prediction. A state's shares are as the DFT code divides it among the atoms, and another division would give other shares.", "zero_of_the_shifts": "The blank only adds HfO₂ to HfO₂, which should shift nothing, yet its vacuum step lies 0.26 ± 0.05 V from that of the stack with no layer, for an unknown cause. So the zero of these shifts is unsure by about that much, and those from the blank were mostly more negative than the measured ones.", "threshold_shift_of_all_cells_V": {"mean": -0.842, "standard_error": 0.079, "cells": 128, "mean_from_the_stack_with_no_layer": -0.578}, "r2SCAN": {"vacuum_step_hafnia_less_silica_eV": -0.079, "slab_gap_eV": 3.849, "highest_filled_state_shares": {"Si": 0.0, "O": 0.95, "Hf": 0.05, "Ca": 0.0}, "lowest_empty_state_shares": {"Si": 0.16, "O": 0.64, "Hf": 0.06, "Ca": 0.14}, "threshold_shift_V": -1.326, "largest_force_left_eV_per_angstrom": 0.062, "dopants": {"Ca": {"effective_coordination_number": 4.83, "oxygen_bond_angstrom": 2.359, "share_of_its_oxygens_on_Si": 0.42, "share_of_its_oxygens_on_Hf": 0.74}}, "Si_O_Si_bridges": 41, "oxygens_on_one_Si": 14, "O_O_bonds": 0}, "structure_from_the_learned_potentials": {"cell_angstrom": [10.5, 10.5, 28.0], "elements": "Si O Si O O Si Si O Si O O O O Si O Si O O O O Si O Si O O Si Si Si O O O O Si O O Si O O O Si O O O Si O Si O O O O O O O Si Si O O O O O O O Si Si Si O Si O O Si O O O Hf O O O Hf Hf O Hf O O O O O O O O O O Hf O O O Hf O O O Hf O O O O O Hf O O O Hf O Hf O Hf Hf O Hf O O O O O Hf Hf O Hf Hf O O O Hf O Hf Hf O O Hf O O O Hf O Hf Hf Ca Ca O O Ca O O O O Ca Ca Ca O O Ca Ca", "tags": "0000110001101111111110100001111010101101010011010100110011100000000011001221112122121221222111111121221122212212212212111222111122122112212221111111111111111111", "positions_angstrom": [[4.75, 7.036, 8.356], [2.42, 5.132, 5.61], [0.911, 1.338, 5.875], [9.968, 1.146, 5.106], [8.714, 8.724, 10.804], [7.165, 5.534, 9.012], [4.015, 5.354, 5.988], [6.361, 6.863, 8.566], [9.177, 10.267, 5.539], [10.003, 7.404, 9.079], [4.947, 10.025, 10.986], [8.077, 5.046, 7.709], [9.496, 4.033, 12.068], [1.862, 9.598, 10.864], [6.18, 4.371, 9.734], [0.285, 4.964, 11.73], [4.344, 7.531, 9.872], [5.487, 6.208, 17.306], [4.627, 2.253, 10.925], [1.643, 9.02, 9.362], [2.001, 4.801, 9.095], [4.184, 5.686, 7.597], [4.467, 8.484, 11.215], [8.884, 2.545, 7.821], [4.571, 6.675, 5.2], [6.017, 2.934, 5.963], [1.333, 4.062, 6.204], [4.145, 0.796, 10.326], [1.487, 5.018, 12.817], [10.238, 6.545, 11.569], [2.862, 8.58, 11.674], [9.097, 10.41, 7.179], [7.201, 2.647, 15.74], [2.568, 8.235, 5.219], [3.444, 4.408, 9.789], [8.727, 3.839, 6.848], [0.437, 9.805, 11.56], [6.863, 1.27, 9.555], [7.56, 3.459, 5.758], [9.241, 7.204, 10.477], [10.188, 4.301, 6.21], [4.175, 0.744, 15.321], [1.618, 2.688, 5.369], [0.97, 7.788, 8.572], [1.882, 6.416, 8.756], [9.441, 10.18, 10.987], [4.386, 8.223, 7.296], [8.714, 0.636, 12.03], [6.209, 0.022, 7.215], [9.679, 0.686, 9.636], [0.701, 8.116, 7.037], [10.209, 9.089, 5.019], [0.857, 4.493, 10.219], [4.78, 3.916, 10.575], [6.171, 10.5, 5.585], [0.667, 1.459, 7.475], [8.092, 6.07, 10.236], [4.85, 4.411, 12.086], [4.637, 8.542, 15.463], [5.818, 1.536, 5.124], [7.659, 10.104, 5.009], [1.819, 3.884, 7.725], [4.148, 8.184, 5.673], [5.887, 1.155, 8.325], [1.2, 8.951, 5.733], [4.926, 4.071, 5.57], [9.696, 1.158, 8.065], [5.078, 9.391, 5.084], [7.186, 4.238, 16.074], [5.259, 10.071, 15.51], [1.77, 10.483, 5.745], [5.759, 2.565, 7.534], [6.267, 2.043, 16.949], [4.218, 2.473, 22.567], [0.217, 9.477, 20.978], [8.275, 9.238, 18.317], [8.457, 8.159, 13.876], [3.071, 9.842, 18.905], [6.884, 7.723, 21.464], [9.787, 9.518, 16.256], [4.22, 5.972, 22.566], [3.074, 0.724, 22.988], [8.481, 1.66, 15.928], [5.517, 7.722, 22.936], [6.085, 5.902, 14.238], [0.22, 5.975, 20.978], [5.468, 9.476, 20.98], [9.625, 5.607, 15.122], [0.265, 4.223, 22.933], [7.994, 2.473, 21.175], [7.996, 5.974, 21.173], [5.12, 5.031, 15.791], [1.929, 9.389, 17.332], [2.24, 6.099, 17.531], [1.587, 2.548, 17.008], [6.268, 8.112, 17.75], [6.877, 1.007, 19.306], [9.914, 4.29, 18.353], [8.324, 4.224, 22.986], [0.686, 5.939, 18.807], [5.465, 2.474, 20.98], [3.076, 7.724, 22.988], [2.598, 0.553, 10.775], [1.144, 7.497, 15.35], [0.214, 2.472, 20.975], [9.469, 2.472, 22.563], [3.073, 4.224, 22.991], [1.367, 7.876, 19.382], [5.515, 4.222, 22.936], [9.472, 9.472, 22.566], [1.614, 0.699, 19.382], [9.469, 5.972, 22.563], [0.268, 0.724, 22.935], [9.566, 7.54, 15.57], [1.633, 4.224, 21.462], [2.746, 9.474, 21.176], [0.493, 2.573, 18.725], [5.468, 5.973, 20.979], [7.413, 7.553, 16.121], [4.062, 1.007, 18.302], [1.726, 4.206, 19.404], [8.326, 0.725, 22.991], [4.22, 9.474, 22.565], [6.883, 0.724, 21.465], [6.879, 7.354, 19.363], [10.338, 9.268, 18.194], [6.532, 7.87, 14.204], [4.336, 3.719, 17.731], [2.743, 2.474, 21.177], [2.747, 5.972, 21.176], [3.472, 2.206, 16.679], [5.516, 0.725, 22.937], [1.632, 0.723, 21.461], [2.818, 7.666, 16.398], [3.966, 3.432, 15.121], [7.995, 9.474, 21.182], [1.634, 7.723, 21.462], [9.768, 0.931, 18.362], [8.326, 7.721, 22.99], [0.267, 7.725, 22.934], [6.882, 4.223, 21.462], [6.657, 4.107, 19.315], [7.905, 0.553, 17.676], [5.595, 2.519, 18.898], [1.295, 5.09, 15.139], [8.61, 0.073, 14.218], [3.492, 6.106, 15.152], [6.167, 10.034, 16.875], [4.163, 5.744, 19.068], [4.19, 8.279, 18.225], [6.339, 9.999, 14.287], [4.326, 0.811, 8.752], [6.831, 2.595, 14.158], [3.592, 6.066, 12.886], [8.294, 2.462, 10.713], [8.098, 4.721, 13.812], [5.256, 7.787, 12.421], [9.911, 7.162, 17.697], [7.931, 5.424, 17.999], [4.797, 2.318, 13.38]]}, "structure_after_r2SCAN": {"cell_angstrom": [10.5, 10.5, 28.0], "elements": "Si O Si O O Si Si O Si O O O O Si O Si O O O O Si O Si O O Si Si Si O O O O Si O O Si O O O Si O O O Si O Si O O O O O O O Si Si O O O O O O O Si Si Si O Si O O Si O O O Hf O O O Hf Hf O Hf O O O O O O O O O O Hf O O O Hf O O O Hf O O O O O Hf O O O Hf O Hf O Hf Hf O Hf O O O O O Hf Hf O Hf Hf O O O Hf O Hf Hf O O Hf O O O Hf O Hf Hf Ca Ca O O Ca O O O O Ca Ca Ca O O Ca Ca", "tags": "0000110001101111111110100001111010101101010011010100110011100000000011001221112122121221222111111121221122212212212212111222111122122112212221111111111111111111", "positions_angstrom": [[4.75, 7.036, 8.356], [2.42, 5.132, 5.61], [0.911, 1.338, 5.875], [9.968, 1.146, 5.106], [8.666, 8.749, 10.738], [7.16, 5.534, 9.001], [4.015, 5.354, 5.988], [6.361, 6.863, 8.566], [9.177, 10.267, 5.539], [9.996, 7.404, 9.062], [4.86, 10.074, 10.892], [8.077, 5.046, 7.709], [9.394, 4.082, 12.003], [1.795, 9.661, 10.818], [6.152, 4.382, 9.681], [0.202, 4.985, 11.681], [4.269, 7.544, 9.825], [5.176, 6.401, 17.116], [4.556, 2.303, 10.829], [1.605, 9.06, 9.321], [1.952, 4.817, 9.085], [4.184, 5.686, 7.597], [4.381, 8.543, 11.126], [8.884, 2.545, 7.821], [4.571, 6.675, 5.2], [6.017, 2.934, 5.963], [1.333, 4.062, 6.204], [4.065, 0.848, 10.246], [1.418, 5.014, 12.735], [10.198, 6.584, 11.547], [2.794, 8.646, 11.618], [9.097, 10.41, 7.179], [6.948, 2.856, 15.568], [2.568, 8.235, 5.219], [3.392, 4.461, 9.775], [8.727, 3.839, 6.848], [0.38, 9.827, 11.533], [6.839, 1.266, 9.563], [7.56, 3.459, 5.758], [9.209, 7.233, 10.45], [10.188, 4.301, 6.21], [3.884, 0.919, 15.07], [1.618, 2.688, 5.369], [0.97, 7.788, 8.572], [1.877, 6.429, 8.74], [9.384, 10.198, 10.967], [4.386, 8.223, 7.296], [8.663, 0.661, 11.998], [6.209, 0.022, 7.215], [9.656, 0.698, 9.626], [0.701, 8.116, 7.037], [10.209, 9.089, 5.019], [0.77, 4.52, 10.16], [4.744, 3.955, 10.513], [6.171, 10.5, 5.585], [0.667, 1.459, 7.475], [8.068, 6.085, 10.226], [4.83, 4.464, 12.008], [4.348, 8.719, 15.239], [5.818, 1.536, 5.124], [7.659, 10.104, 5.009], [1.819, 3.884, 7.725], [4.148, 8.184, 5.673], [5.887, 1.155, 8.325], [1.2, 8.951, 5.733], [4.926, 4.071, 5.57], [9.696, 1.158, 8.065], [5.078, 9.391, 5.084], [6.94, 4.442, 15.912], [4.966, 10.244, 15.284], [1.77, 10.483, 5.745], [5.759, 2.565, 7.534], [5.944, 2.272, 16.732], [3.788, 2.688, 22.337], [-0.213, 9.691, 20.749], [7.945, 9.451, 18.069], [8.227, 8.252, 13.692], [2.711, 10.034, 18.699], [6.454, 7.938, 21.234], [9.532, 9.672, 16.015], [3.79, 6.186, 22.336], [2.644, 0.938, 22.759], [8.198, 1.846, 15.785], [5.086, 7.936, 22.707], [5.809, 6.058, 14.116], [-0.21, 6.19, 20.748], [5.038, 9.69, 20.75], [9.416, 5.735, 14.924], [-0.165, 4.437, 22.704], [7.564, 2.688, 20.945], [7.566, 6.188, 20.944], [4.835, 5.172, 15.646], [1.614, 9.596, 17.099], [1.902, 6.311, 17.337], [1.233, 2.793, 16.744], [5.937, 8.318, 17.529], [6.47, 1.213, 19.102], [9.557, 4.494, 18.137], [7.894, 4.438, 22.756], [0.334, 6.151, 18.591], [5.035, 2.689, 20.75], [2.646, 7.939, 22.758], [2.516, 0.619, 10.692], [0.882, 7.662, 15.13], [-0.216, 2.687, 20.746], [9.039, 2.687, 22.333], [2.643, 4.438, 22.761], [0.986, 8.112, 19.145], [5.085, 4.437, 22.706], [9.042, 9.687, 22.337], [1.242, 0.892, 19.137], [9.039, 6.187, 22.334], [-0.162, 0.939, 22.706], [9.342, 7.658, 15.381], [1.202, 4.438, 21.233], [2.316, 9.689, 20.946], [0.137, 2.795, 18.481], [5.038, 6.187, 20.749], [7.147, 7.722, 15.964], [3.686, 1.214, 18.055], [1.355, 4.402, 19.171], [7.896, 0.94, 22.761], [3.79, 9.688, 22.335], [6.452, 0.938, 21.235], [6.508, 7.587, 19.153], [10.02, 9.496, 17.973], [6.314, 8.016, 14.078], [3.961, 3.904, 17.471], [2.313, 2.689, 20.948], [2.317, 6.187, 20.947], [3.11, 2.385, 16.422], [5.086, 0.94, 22.708], [1.202, 0.937, 21.232], [2.531, 7.864, 16.193], [3.657, 3.606, 14.883], [7.564, 9.688, 20.953], [1.204, 7.938, 21.232], [9.42, 1.137, 18.148], [7.895, 7.935, 22.76], [-0.163, 7.939, 22.705], [6.452, 4.438, 21.232], [6.224, 4.324, 19.088], [7.541, 0.772, 17.517], [5.192, 2.717, 18.679], [1.088, 5.188, 15.04], [8.427, 0.187, 14.179], [3.231, 6.27, 15.012], [5.822, 10.244, 16.676], [3.805, 5.939, 18.841], [3.837, 8.481, 17.994], [6.1, 10.158, 14.111], [4.298, 0.844, 8.68], [6.622, 2.808, 13.978], [3.5, 6.096, 12.782], [8.228, 2.479, 10.765], [7.85, 4.917, 13.64], [5.178, 7.835, 12.292], [9.572, 7.344, 17.483], [7.566, 5.653, 17.865], [4.59, 2.417, 13.258]]}, "run_times": ["melt and quench of 2 cells with the learned potential PET-MAD, 64 runs (160 atoms): 2,224 to 5,007 s each on 4 vCPUs (AMD EPYC, Intel Xeon).", "r²SCAN relaxation, 128 runs (160 atoms): 94 to 841 s each on 16 vCPUs (AMD EPYC, Intel Xeon).", "HSE06 single point, 4 runs (160 atoms): 440 to 697 s each on 16 vCPUs (AMD EPYC, Intel Xeon)."]}